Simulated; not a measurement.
{"step": "Al(CH3CH(CH2)CH3)3* → Al(CH3CH(CH2)CH3)2* + CH3CH(CH2)CH3*", "covered_by": "Cl*, 13 in the cell, or 7.1 a nm²", "abbreviations": {"CH3CH(CH2)CH3": "isobutyl, C4H9"}, "face": "θ-CuAl₂(001)", "about": "Part of a network of reactions for the thermal atomic layer deposition of CuAl2 on itself. The slab was cut from the crystal at rev-vdW-DF2's lattice (a = 6.044, c = 4.870 Å), and is 7.1 Å thick, with its lowest 55% of atoms held and Al outermost. In rev-vdW-DF2 it had the lowest surface energy of 29 endings of 9 low-index faces that aren't polar, each in its smallest cell, at chemical potentials midway between those of the film's equilibria with its two neighbouring solids. In rev-vdW-DF2's tests of this slab with Cl, CO and an adatom, a finer k-mesh than the energies' moved an energy of adsorption by up to 0.07 eV (5.8%), a wider cell (where the site was the same) by 0.02 eV (1.8%), and more held layers by 0.10 eV (8.0%), where the percentages are of those energies' mean size. The film is taken to be this form of the crystal, though it may grow in another, or be amorphous.", "method": "Plane-wave PAW DFT in our DFT code. rev-vdW-DF2 made the structures and vibrations, from starts that learned potentials proposed, and r²SCAN+rVV10, optB88-vdW and RPBE are single points on those structures. optB88-vdW is close kin to rev-vdW-DF2, so their agreement shows little. RPBE has no dispersion, so it binds large fragments too weakly, to the slab and to each other. A star marks what is adsorbed. Energies are electronic, with no zero-point energy unless they say so. PET-MAD ran with D3 dispersion. The slab is Al80Cu30, with its lowest 60 atoms held, in a cell of 1.83 nm² by 27.5 Å, with a dipole correction. Its k-mesh is 2×2 shifted for structures and 3×3 for energies, which are extrapolated from a Gaussian smearing of 0.2 eV. Each energy had a search for lower electronic states. rev-vdW-DF2's also tested for a magnet, and the other methods have spin only where it found one. In a bond or a structure the slab's atoms are marked (s) and the layer's (l), and z is from the slab's highest atom under the layer alone. Atoms count as bonded within 1.22 times the sum of their covalent radii plus 0.1 Å, and hollows of different stacking aren't told apart. Wavenumbers are with the slab held still, so by the reduced mass the stretch of a bond to one of its atoms is too low, by up to about half where that atom is much the lighter. The layer is held still too, so the stretch of a heavy atom's bond to one of its light atoms can be several times too low. The layer's copies are spectators, and whatever the equation names is added to them. Every structure has that same count, which stay whole on the slab but are arranged anew, and its energy is taken against the layer alone, as its own search arranged it, which needn't be the lowest way. What is added can squeeze the spectators into the rest of a small cell, which can cost more than on a wide face at this coverage. Only a metal atom that is added, bare or in a complex, may bond to spectators, and not if one of its ligands is their like. Any other bond to one counts as another species, and so as another step. Whether such a layer would form, or last at a process's temperature, isn't tested here. Each reactant and product is at its lowest found, in a cell of its own with the whole layer. But Al(CH3CH(CH2)CH3)3* was sought by landing the free molecule, so a lower form may lie behind a barrier. A path may pass through such a form, and the values still count from the given one.", "the_layer_alone_in_rev-vdW-DF2": {"copies_by_their_bonds": {"Cl to 2 Al": 8, "Cl to 1 Al": 5}}, "search": "The learned potential PET-MAD began 18 scans and 40 guesses with the bonds half made, tried tops in 112 further arrangements of the spectators, and refined the lowest. DFT tried 2 of its lowest paths, and a lower one may exist. Moves between sites, of the spectators too, are taken to be faster than the step.", "known_errors": ["Against 15 barriers of small molecules on Ru, Rh, Ir and NiAl, derived from measurements (three are those of functionals that match molecular beams, one of them RPBE), the mean absolute error was 0.41 eV (46% of the mean size) in rev-vdW-DF2, 0.50 (55%) in r²SCAN+rVV10, 0.35 (39%) in optB88-vdW and 0.16 (18%) in RPBE. On average rev-vdW-DF2 put the 7 from the gas 0.56 eV (77%) too low, the 5 splittings on the surface 0.29 eV (31%) too low and the 3 recombinations 0.28 eV (22%) too high. In rev-vdW-DF2, 29 differences between them of over 0.2 eV (0.87 on average) were 58% off, and 86% had the right sign. So rev-vdW-DF2 missed our pass mark (0.2 eV and 25%, with differences under 50% off and 85% right in sign). RPBE met it. Trends between faces are barely tested. No measured case had a halogen, a precursor or a large ligand, or was on Mo or a silicide.", "In all 26 whole reactions that were checked against tabulated enthalpies (of metal halides, carbonyls and RuO₄), all four methods put the way from the gaseous precursor to the film too far uphill, by a mean 1.6 to 1.9 eV a molecule (47% to 57% of the mean size). Their spread doesn't show this error, and how it's shared among the steps is unknown.", "That check is of clean faces. Among spectators only two values were checked, water's binding among O on Ru and CO's barrier to burning among O on Rh (with 0.44 of a layer, against the measured 0.5), and the mean absolute error was 0.18 eV (20% of the mean size) in rev-vdW-DF2, 0.33 (37%) in r²SCAN+rVV10, 0.18 (21%) in optB88-vdW and 0.27 (30%) in RPBE. These are too few for a pass.", "A lower arrangement may exist. A fragment that is no step's reactant has seldom had such a start.", "Of 161 random states and tops on covered faces, a search twice as long from another seed found one lower by over 0.1 eV for 29 (18%), by 1.12 eV at most, and only a higher one for 25. It found one for 1 of the 2 that had none.", "In 14 random cases with no spin in the narrower cells, VASP's r²SCAN+rVV10 gave the saddles' heights over their two ends within 0.008 eV of this program's on average (1.0% of their mean size), and 0.04 eV at worst."], "outcome": "The top is a saddle that was converged on DFT's forces, with a negative curvature along its mode. DFT relaxations from its two sides gave the structures before and after it. Those could stop at 0.05 eV/Å, so either may be a shelf and no true minimum.", "top_above_the_reactants_eV": {"covered": {"rev-vdW-DF2": 0.97, "r²SCAN+rVV10": 1.14, "optB88-vdW": 1.08, "RPBE": 2.06, "range": "1.09 eV, 83% of their mean size (0.17 eV without RPBE)"}}, "top_above_the_free_molecule_eV": {"covered": {"rev-vdW-DF2": -0.14, "r²SCAN+rVV10": 0.16, "optB88-vdW": -0.43, "RPBE": 2.64, "range": "3.07 eV, 364% of their mean size (0.59 eV without RPBE)", "signs": "differ"}}, "rates": {"about": "By transition-state theory, at kT/h over the highest in free energy of the top and the two sides, with no tunnelling, diffusion or count of equivalent paths. Where two fragments meet, a constant is per site, and is to be multiplied by both coverages. The adsorbate's atoms vibrate harmonically on a rigid slab, with imaginary modes and those under 50 cm⁻¹ raised to that, which understates the entropy of what is loosely bound. They leave out the layer's own vibrations and the entropy of its arrangements. The products apart have no energy here, so no rise to them is counted.", "°C": [200, 300, 400], "forward": {"rev-vdW-DF2_zero_point_change_to_the_top_eV": 0.05, "rev-vdW-DF2_prefactor_over_the_top_at_300_°C_per_s": "1.4e+11", "log10_rate_constant_per_s": {"rev-vdW-DF2": [0.3, 2.2, 3.5], "r²SCAN+rVV10": [-1.6, 0.6, 2.2], "optB88-vdW": [-1.0, 1.1, 2.6], "RPBE": [-11.3, -7.4, -4.7], "range": [11.6, 9.6, 8.2], "range_without_RPBE": [1.9, 1.6, 1.3]}}, "from_the_gas": {"about": "Of an ideal gas that is trapped at every collision, and then either leaves or takes this step, on 15 sites a nm². It assumes a free way to where the path begins, which may be a ready hole in the layer, so the real chance may be orders of magnitude lower.", "collisions_per_site_and_s_at_10_Pa": [5700.0, 5200.0, 4800.0], "log10_chance_per_collision_if_the_way_in_is_free": {"rev-vdW-DF2": [-7.7, -7.7, -7.7], "r²SCAN+rVV10": [-11.0, -10.4, -10.0], "optB88-vdW": [-4.6, -5.2, -5.5], "RPBE": [-37.3, -32.1, -28.5], "range": [32.7, 26.9, 23.0], "range_without_RPBE": [6.4, 5.2, 4.5]}}}, "in_rev-vdW-DF2": {"apart": {"Al(CH3CH(CH2)CH3)3*": "it lies clear of the slab; Al to a spectator's Cl"}, "along_the_path": {"before": {"eV_against_the_top_on_the_structures_mesh": -0.12, "parting_Al1–C28_Å": 2.17, "bonded": "Al to 2 Al; C to 1 Al"}, "top": {"eV_against_the_top_on_the_structures_mesh": 0.0, "parting_Al1–C28_Å": 2.74, "bonded": "Al to 2 Al; C to 1 Al"}, "after": {"eV_against_the_top_on_the_structures_mesh": -0.36, "parting_Al1–C28_Å": 4.01, "bonded": "Al to 1 Al; C to 1 Al; Al to a spectator's Cl"}}, "at_the_top": {"bonds_to_the_slab_Å": {"Al1–Al(s)": [2.82, 3.16], "C28–Al(s)": [2.08]}, "own_bonds_Å": {"Al1–C2": 2.0, "C2–C5": 1.54, "C5–C7": 1.53, "C5–C11": 1.53, "Al1–C15": 1.99, "C15–C18": 1.55, "C18–C20": 1.53, "C18–C24": 1.53, "C28–C31": 1.54, "C31–C33": 1.53, "C31–C37": 1.53}, "bader_charge_e": "not given, as its basins were doubtful", "work_function_eV": {"the_layer_alone": 5.29, "with_it": 4.79}, "wavenumbers_cm-1": "72i 52 59 71 74 75 86 96 111 120 128 133 137 144 150 183 216 231 236 238 243 275 276 281 308 338 349 362 385 388 405 422 428 499 568 583 629 632 644 806 809 818 894 900 902 928 928 934 938 943 947 986 1004 1007 1046 1049 1052 1140 1142 1149 1151 1154 1158 1187 1196 1204 1273 1278 1297 1298 1305 1331 1346 1349 1350 1364 1366 1368 1377 1385 1388 1426 1433 1434 1435 1438 1438 1447 1449 1452 1452 1454 1458 2843 2874 2888 2920 2921 2923 2926 2929 2932 2935 2941 2941 2974 2985 2987 2991 2992 2994 2997 3000 3004 3006 3008 3009 3010 3011 3013", "to_the_nearest_spectators_Å": ["H4–Cl(l) 2.53", "H17–Cl(l) 2.66", "H29–Cl(l) 2.69"], "structure_Å": "Al1 0.00 0.00 2.31; C2 -0.09 -1.72 3.33; H3 -0.23 -1.34 4.36; H4 -1.05 -2.21 3.08; C5 1.03 -2.78 3.39; H6 1.30 -3.09 2.36; C7 0.53 -4.01 4.15; H8 -0.34 -4.48 3.67; H9 1.32 -4.78 4.23; H10 0.24 -3.73 5.18; C11 2.27 -2.22 4.09; H12 2.67 -1.33 3.59; H13 2.02 -1.94 5.13; H14 3.07 -2.97 4.13; C15 0.61 1.65 3.24; H16 -0.24 2.33 3.40; H17 1.30 2.17 2.56; C18 1.33 1.45 4.60; H19 1.99 0.57 4.55; C20 0.33 1.22 5.74; H21 0.85 1.06 6.70; H22 -0.32 0.34 5.57; H23 -0.33 2.10 5.85; C24 2.20 2.66 4.93; H25 1.59 3.58 4.96; H26 2.69 2.55 5.91; H27 2.98 2.81 4.17; C28 -2.52 1.06 2.13; H29 -3.55 1.38 1.89; H30 -2.00 2.01 2.32; C31 -2.70 0.28 3.45; H32 -1.73 -0.03 3.87; C33 -3.55 -0.97 3.27; H34 -3.58 -1.57 4.20; H35 -3.18 -1.61 2.46; H36 -4.59 -0.69 3.02; C37 -3.32 1.21 4.50; H38 -2.70 2.11 4.66; H39 -4.32 1.55 4.18; H40 -3.43 0.70 5.47; Al(s) -2.19 0.63 0.13; Al(s) 0.54 -0.23 -0.45; Cl(l) -1.78 -3.73 1.20; Cl(l) 2.56 4.28 1.56; Cl(l) -6.22 1.17 1.68"}}, "notes": ["On the clean face's lowest proposed path DFT found no saddle, as it only falls towards the products, so there is no top to compare.", "Al(CH3CH(CH2)CH3)3* is bound differently on the clean face (Al to 2 Al; C to 1 Al), so the two faces' values are of unlike states.", "In RPBE the reactant lies above the free molecule at this structure, so barriers and rates from that state mean little there."], "doubts": ["The barrier to getting through the layer from the gas has no estimate here, and may be what limits this step.", "Some of these results are doubtful; see the notes after them."], "notes_on_the_results": {"doubts": ["Al(CH3CH(CH2)CH3)3*, with the layer, moves an atom of the slab by about 0.79 Å, so it doesn't simply lie on the face as that was cut.", "On PET-MAD 14 of 112 starts of Al(CH3CH(CH2)CH3)3* broke up, so it may split where it reaches the slab, as most of those starts put it in a ready hole in the layer. Its state is only the lowest that stayed whole.", "In rev-vdW-DF2 1 of 4 starts of Al(CH3CH(CH2)CH3)3* on the clean face didn't stay as they were. The lowest of those became Al(CH3CH(CH2)CH3)2* + CH3CH(CH2)CH3*, 0.08 eV above the given state, which may be short-lived.", "The top, with the layer, moves an atom of the slab by about 1.02 Å, so it doesn't simply lie on the face as that was cut."]}, "run_times": ["a search for a fragment's layers with the learned potential PET-MAD (135 atoms): 3,473 s on 16 vCPUs (AMD EPYC).", "anneals by molecular dynamics, and relaxations with a learned potential, and not DFT (123 atoms): 56 s on one shared H100.", "relaxations with a learned potential, and not DFT (123 atoms): 2 s on one shared H100.", "rev-vdW-DF2 relaxation of a slab in our DFT code, 5 runs (123 atoms): 91 to 290 s each on 16 vCPUs (AMD EPYC, Intel Xeon).", "rev-vdW-DF2 single point on a slab in our DFT code, with a search for lower electronic states, 4 runs (123 to 163 atoms): 139 to 501 s each on 16 vCPUs (Intel Xeon).", "a search for a fragment's poses with the learned potential PET-MAD (150 atoms): 2,524 s on 16 vCPUs (AMD EPYC).", "a search for a step's saddles with the learned potential PET-MAD, 2 runs (150 to 163 atoms): 2,842 to 4,296 s each on 16 vCPUs (AMD EPYC).", "a search for a fragment's poses among spectators with the learned potential PET-MAD (163 atoms): 5,145 s on 16 vCPUs (Intel Xeon).", "rev-vdW-DF2 search for a saddle and its ends in our DFT code, with the learned potential PET-MAD choosing the steps (163 atoms): 1,196 s on 16 vCPUs (AMD EPYC).", "r²SCAN+rVV10 single point on a slab in our DFT code, with a search for lower electronic states, 2 runs (123 to 163 atoms): 287 to 1,244 s each on 16 vCPUs (AMD EPYC, Intel Xeon).", "optB88-vdW single point on a slab in our DFT code, with a search for lower electronic states, 2 runs (123 to 163 atoms): 84 to 154 s each on 16 vCPUs (AMD EPYC, Intel Xeon).", "RPBE single point on a slab in our DFT code, with a search for lower electronic states, 2 runs (123 to 163 atoms): 129 to 178 s each on 16 vCPUs (Intel Xeon).", "rev-vdW-DF2 force constants of an adsorbate by finite differences in our DFT code, 7 runs (163 atoms): 767 to 1,575 s each on 16 vCPUs (AMD EPYC, Intel Xeon)."]}